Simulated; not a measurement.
{"property": "capture of carriers at a defect's level", "host": "wurtzite AlN", "formula": "AlN", "space_group": "P6_3mc", "defect": "C on a site of N next to Sc on a site of Al", "symbol": "C_N–Sc_Al", "level": "(+2/+1)", "series": ["Capture at the levels of C_N–Sc_Al in wurtzite AlN", "Capture at the (+2/+1) level of C_N in wurtzite AlN, alone and with a neighbouring defect", "Capture at the (+2/+1) level of Sc_Al in wurtzite AlN, alone and with a neighbouring defect"], "method": "Every value is calculated by DFT, and not measured, in our plane-wave PAW DFT code. Each is under its method's name: the screened hybrid HSE06; DD-r²SCAN, which is r²SCAN with a share of 1/ε∞ = 0.236 of unscreened exact exchange; the middle-range hybrid HISS; or plain r²SCAN, whose gap is too narrow. The cell has 160 sites, on r²SCAN's lattice, with one mean-value k-point and smooth cutoffs centred on 480 eV (HSE06 and HISS) and 510 eV (DD-r²SCAN and r²SCAN). Each charge's start came from a search of many sites, shapes and spins in r²SCAN and HSE06, on an earlier build. HSE06 relaxed those starts. To find two states that a downhill path joins, one charge's structure is then given the other charge and relaxed. Each method relaxed both states at those spins, and followed each along the line through the minima, with closed shells kept unpolarised. Lower electronic states were searched for at both minima's structures, and not at the other points. The points take a looser SCF tolerance than the default, which moved a test's energy by under 0.2 meV. Where the carrier leaves its orbital on the defect, the difference of the two curves is extended as a straight line. Levels have Kumagai and Oba's correction (Phys. Rev. B 89, 195205), and count from that method's own band edges. The ions beyond the cell are added, as a second vibration that a point charge displaces, to the relaxation energies, Huang–Rhys factors, light, barriers and cross-sections. Cross-sections follow Alkauskas, Yan and Van de Walle (Phys. Rev. B 90, 075202), on each method's anharmonic curves. All take HSE06's electron–phonon coupling with the bands within 26 meV of the edge, uncorrected for the cell's charge, and a point charge's Sommerfeld factor at HSE06's harmonic mean mass. That analysis is by our own code. There is no spin–orbit coupling, dispersion term, vibrational entropy or narrowing of the gap by vibrations.", "lab_check": {"result": "This kind missed most of the marks that were set before it was compared with measurements. Only its levels passed. The figures are HSE06's, mostly for Si, Ge and GaN, and no gate oxide or silicon nitride was checked.", "levels": "Passed in HSE06 and DD-r²SCAN, and missed in the other two. 55 of 57 were found, and missed by 0.13 eV on average (10% of the gap), and by up to 0.67. DD-r²SCAN's missed by 0.13, HISS's by 0.18 and r²SCAN's by 0.28. Differences within a host missed by 0.14 eV, which is 90% of their mean size, though those over 0.2 eV had the right sign in 93% of pairs. The only three in oxides (Ga₂O₃ and ZnO) were all about 0.4 eV too shallow (34 to 71% of their depth). HSE06's gaps of GaN and AlN are 8% too narrow, and the other hybrids' 5 to 16% too wide. Oxides' gaps may be further off.", "relaxation_energies": "Missed. 20 were too large by 0.17 eV on average (53% of the measured mean), as an offset and not a factor, and the other hybrids' were larger still. In GaN about 0.07 eV of that comes from how the measured ones are defined. Changes within a host were good to 28%, and those over 0.1 eV had the right sign in 96% of pairs. Ten phonon energies were 37% too low, largely as they leave out the ions beyond the cell.", "light": "Missed. All 16 energies were too low, by 0.45 eV on average (17%; DD-r²SCAN's missed by 12% and HISS's by 11%) and by up to 1.3 in ZnO, though changes over 0.2 eV within a host all had the right sign. Ten widths in GaN were within 11% on average, but their order was unreliable.", "cross_sections": "Missed badly. 30 of 44 got a value. The 16 that release under three times their relaxation energy were off by a median factor of 10, and by up to 10⁵. The other 14 were off by a median factor of about 6,000, and by up to 10¹⁰ or more, nearly all too low, as were all 7 at attractive centres.", "barriers": "Missed. The cross-sections' own had a value for only 11, which missed by 0.02 eV on average, or as much as their size. Of the 16 classical barriers on the curves, 8 were under 0.1 eV, and the rest were 0.12 to 2.3 eV. So a high barrier or a small cross-section here doesn't show that the real capture is slow."}, "known_error": "A random sample, of 69 levels of 25 defects, was repeated in HSE06 in a cell about twice as large, at one k-point. In gaps over 2 eV the levels moved by 0.3% of the gap on average, the relaxation energies by 1.5% of their mean and the barriers by 5% of theirs. In narrower gaps those were 1.3%, 7% and 27%, the last mostly in a few cases. Cross-sections typically moved under twofold, but at worst by over 10⁵ (in Ge). By the later, fuller set of those repeats, about one in nine distances between the minima, and one in seven Huang–Rhys factors, moved by 10% or more. Searching 26 crossings in all coordinates changed their barriers by about 20% of their mean, and lowered 5 by over 0.1 eV. In a small cell, VASP's HSE06 repeated 172 sums of the two relaxation energies to 0.3% of their mean in the wider gaps, and to 0.5% in the narrower. In one more it ended in another electronic state, and was 55% higher. A barrier that rests on an extended curve is rough. Searching 61 defects again, with three times the random moves, found a lower state at 7 of their 183 stable charges (4%).", "definitions": "Q is the mass-weighted distance along the straight line from the higher charge's minimum (x = 0) to the lower's (x = 1). A charge's relaxation energy is its energy at the other's structure above its own minimum. Its phonon energy is from the cell's curvature along Q about that minimum, and its Huang–Rhys factor counts the phonons in its relaxation. A barrier on the curves is the least classical energy at which the two states meet, with the carrier at its band's edge. Tunnelling or a crossing off the line can make a real activation energy far lower, and a repulsive centre's field adds to it. Marcus's is (released − λ)²/4λ, for the mean relaxation energy λ, where the two are within twofold. A capture is inverted if it releases more than the final charge's relaxation energy. Light's energies are vertical ones, between the level and that band's edge. They're given where they lie in the gap and both charges keep the carrier on the defect, and don't show that it glows. A width is at half height, for a Gaussian. It takes one vibration along the line for all those in the cell, and so is narrower than they would give wherever soft and stiff ones both take part. A cross-section is for direct capture by many phonons alone, into one final structure, and is the coefficient over √(3kT/m), with the density-of-states mass. It leaves out capture through excited or hydrogen-like states, other vibrations, Auger capture and light, so a real one can be far larger. The carrier is taken to be in its band, though many oxides trap holes by themselves. A host's atom between the sites, with an empty site beside it, has sometimes just swung aside by about 1 Å, with its bonds whole. A small v is a vacancy.", "notes_with_values_in_HSE06_unless_they_name_another_method": ["Some of these results are doubtful; see the notes after them."], "band_gap_eV": {"HSE06": 5.59, "DD-r²SCAN": 6.65, "HISS": 6.62, "r²SCAN": 4.91}, "level_above_valence_band_eV": {"HSE06": 0.4, "DD-r²SCAN": 0.7, "HISS": 0.76, "r²SCAN": -0.44}, "distance_between_the_minima_u½Å": {"HSE06": 6.05, "DD-r²SCAN": 6.0, "HISS": 6.02, "r²SCAN": 5.95}, "longest_move_of_an_atom_Å": {"HSE06": 0.83, "DD-r²SCAN": 0.82, "HISS": 0.83, "r²SCAN": 0.8}, "part_of_each_relaxation_energy_from_ions_beyond_the_cell_eV": 0.2, "states": [{"charge": 2, "net_spin_μB": 1, "structure_in_HSE06": "One C lies 0.79 Å from a 4-fold site of N, with 1 N at 1.54 Å, 2 Al at 1.95 to 1.99 Å and 1 Sc at 2.28 Å. One Sc lies on a 4-fold site of Al, with 3 N at 2.01 to 2.08 Å and 1 C at 2.28 Å. Those two atoms are 2.28 Å apart. Of the host's other atoms, these have drawn together: Al–N from 3.08 to 2.27 Å. Of the host's other atoms, these have drawn apart: Al–N from 1.90 to 3.27 Å.", "relaxation_is_a_rough_one_from_an_extended_curve_in": "HSE06, DD-r²SCAN, HISS and r²SCAN", "relaxation_energy_eV": {"HSE06": 1.85, "DD-r²SCAN": 1.87, "HISS": 1.86, "r²SCAN": 1.74}, "phonon_energy_meV": {"HSE06": 70, "DD-r²SCAN": 68, "HISS": 73, "r²SCAN": 62}, "Huang_Rhys_factor": {"HSE06": 25.0, "DD-r²SCAN": 26.0, "HISS": 24.0, "r²SCAN": 26.0}}, {"charge": 1, "net_spin_μB": 2, "structure_in_HSE06": "One C lies 0.30 Å from a 4-fold site of N, with 3 Al at 1.97 to 2.14 Å and 1 Sc at 2.17 Å. One Sc lies on a 4-fold site of Al, with 3 N at 2.02 to 2.05 Å and 1 C at 2.17 Å. Those two atoms are 2.17 Å apart.", "relaxation_energy_eV": {"HSE06": 3.88, "DD-r²SCAN": 4.09, "HISS": 4.14, "r²SCAN": 3.99}, "phonon_energy_meV": {"HSE06": 60, "DD-r²SCAN": 62, "HISS": 63, "r²SCAN": 60}, "Huang_Rhys_factor": {"HSE06": 63.0, "DD-r²SCAN": 65.0, "HISS": 65.0, "r²SCAN": 65.0}}], "electron_capture": {"reaction": "C_N–Sc_Al(+2) + e⁻ → C_N–Sc_Al(+1)", "centre": "attractive", "energy_released_eV": {"HSE06": 5.2, "DD-r²SCAN": 5.95, "HISS": 5.86, "r²SCAN": 5.34}, "barrier_on_the_curves_eV": {"HSE06": "not found, as the level stops moving", "DD-r²SCAN": "not found, as the level stops moving", "HISS": "not found, as the level stops moving"}, "emitted_light_eV": {"HSE06": 1.31, "DD-r²SCAN": 1.86, "HISS": 1.72, "r²SCAN": 1.36}, "its_width_at_0_K_eV": {"HSE06": 0.41, "DD-r²SCAN": 0.42, "HISS": 0.4, "r²SCAN": 0.44}, "doubts_on_the_cross_section": "In r²SCAN the curves cross close to the minimum at which the coupling was taken, where a coupling that is linear in the move vanishes, so the cross-section may be off tenfold or more, mostly by being too small. An attractive centre often captures much faster through its hydrogen-like states.", "direct_multiphonon_cross_section_at_300_K_cm²": {"r²SCAN": 3e-20}, "in_HSE06": {"coupling_eV_per_u½Å": 0.095, "coupling_taken_at": "C_N–Sc_Al(+2)", "Sommerfeld_factor_at_300_K": 22.0}}, "hole_capture": {"reaction": "C_N–Sc_Al(+1) + h⁺ → C_N–Sc_Al(+2)", "centre": "repulsive", "energy_released_eV": {"HSE06": 0.4, "DD-r²SCAN": 0.7, "HISS": 0.76, "r²SCAN": -0.44}, "barrier_rests_on_an_extended_curve_in": "DD-r²SCAN", "absorbed_light_that_frees_the_carrier_eV": {"HSE06": 4.28, "DD-r²SCAN": 4.78, "HISS": 4.9, "r²SCAN": 3.55}, "direct_multiphonon_cross_section_at_300_K_cm²": {"HSE06": "under 1e-24", "DD-r²SCAN": "under 1e-24", "HISS": "under 1e-24", "r²SCAN": "under 1e-24"}, "in_HSE06": {"coupling_eV_per_u½Å": 0.017, "coupling_taken_at": "C_N–Sc_Al(+2)", "Sommerfeld_factor_at_300_K": 0.0011}}, "agreement_between_methods": {"the_level_lies": {"in the gap's lower half": "HSE06, DD-r²SCAN and HISS", "outside the gap": "r²SCAN"}, "the_electron's_capture_is": {"inverted": "HSE06, DD-r²SCAN, HISS and r²SCAN"}, "the_hole's_capture_is": {"not inverted": "HSE06, DD-r²SCAN, HISS and r²SCAN"}, "range_of_λ_among_the_hybrids_as_percent_of_its_mean": 4}, "atoms_in_HSE06": {"orbital_that_takes_the_carrier": "By Löwdin's projections at x = 0.43 and one k-point, which can make like atoms differ, it has 35% on C1 (mostly p), 33% on N1 (mostly p) and 6% on Sc1 (mostly d), and 3% on the half of the atoms that is furthest from the defect.", "bonds_and_near_distances_that_change_most_Å_from_+2_to_+1": ["N1–C1 1.540 → 3.008", "Al4–N1 3.270 → 1.912", "Al4–N5 2.274 → 3.022", "Al3–C1 2.407 → 1.971", "Al2–C1 1.986 → 2.136", "Al5–N5 2.028 → 1.908"], "columns": "atom | place at x = 0, in Å from the defect's middle | move to x = 1, in Å | moments at x = 0 and 1, in μB | Bader charges likewise", "nearest_atoms": ["C1 | -0.77 -0.68 -0.49 | -0.18 0.41 0.50 | 0.50 1.06 | -1.36 -1.76", "Sc1 | 0.77 0.68 0.49 | 0.10 0.09 0.07 | 0.09 0.17 | 1.92 1.91", "N1 | -0.73 -1.62 -1.71 | 0.05 -0.33 -0.76 | 0.11 0.05 | -1.87 -2.46", "Al1 | -0.69 -2.19 0.75 | 0.03 0.07 -0.09 | 0.03 0.07 | 2.46 2.46", "Al2 | -0.70 0.10 -2.32 | -0.01 -0.25 0.21 | 0.03 0.10 | 2.47 2.46", "N2 | 2.51 -0.19 0.00 | 0.04 -0.01 0.00 | 0.00 0.01 | -2.30 -2.32", "N3 | 0.87 2.66 -0.01 | 0.00 0.06 0.01 | 0.00 0.00 | -2.33 -2.32", "N4 | 0.85 0.75 2.58 | 0.01 0.02 0.04 | 0.00 0.00 | -2.34 -2.33", "Al3 | -2.35 0.77 0.58 | -0.04 0.13 0.09 | 0.05 0.07 | 2.43 2.46", "Al4 | -0.68 -1.91 -4.97 | 0.00 -0.04 0.59 | 0.00 0.01 | 2.46 2.48", "Al5 | -0.67 -1.92 -9.27 | 0.00 0.01 -0.04 | 0.00 0.00 | 2.48 2.48", "N5 | -0.68 -1.91 -7.24 | 0.00 -0.01 -0.16 | 0.00 0.00 | -2.50 -2.48"]}, "curves_in_HSE06": {"columns": "x | Q in u½Å | the cell's energy in eV above its own minimum, of C_N–Sc_Al(+2) | of C_N–Sc_Al(+1). Brackets mark a point that the curve leaves out, as one charge's electrons are changing their state there or before it, and a dash one that wasn't obtained.", "points": ["-0.27 | -1.62 | 2.682 | 6.833", "-0.22 | -1.31 | 1.454 | 5.547", "-0.16 | -0.94 | 0.614 | 4.628", "-0.13 | -0.79 | 0.393 | 4.368", "0.00 | 0.00 | 0.000 | 3.685", "0.14 | 0.86 | 0.208 | 3.226", "0.29 | 1.73 | 0.579 | 2.529", "0.43 | 2.59 | 0.934 | 1.770", "0.57 | 3.45 | 1.193 | 1.122", "0.71 | 4.32 | 1.302 | 0.598", "0.86 | 5.18 | (1.189) | 0.196", "1.00 | 6.05 | (1.026) | 0.000", "1.13 | 6.84 | (1.338) | 0.315", "1.18 | 7.11 | (1.644) | 0.623", "1.31 | 7.93 | (3.678) | 2.665"]}, "host_crystal": {"primitive_cell_Å": ["3.1071 0.0000 0.0000", "-1.5536 2.6908 0.0000", "0.0000 0.0000 4.9789"], "supercell_matrix": [[-4, 0, 0], [1, -2, 2], [2, 5, 0]], "nearest_image_Å": 12.4, "means_over_directions_in_r²SCAN": {"optical_permittivity": 4.24, "static_permittivity": 8.23, "mean_longitudinal_optical_phonon_meV": 113}, "masses_of_one_band_and_valley_in_HSE06": {"electron": {"density_of_states": 0.3, "harmonic_mean": 0.3}, "hole": {"density_of_states": 1.6, "harmonic_mean": 0.64}}}, "notes_on_the_results": {"notes_with_values_in_HSE06_unless_they_name_another_method": ["C_N–Sc_Al(+2) is never the lowest charge (a negative U), by at least 0.10 eV: +3 and +1 are equal at 0.49 eV from the valence band's edge.", "At the other charge's structure C_N–Sc_Al(+1) has a lower electronic state than the one whose values are given: by 1.88 eV in HSE06 (net spin 0 μB), 1.91 eV in HISS (net spin 0 μB) and 1.72 eV in r²SCAN (net spin 0 μB).", "In HSE06, DD-r²SCAN and HISS the level stops moving along the line before it reaches the conduction band. An excited state, which an extended curve may follow, or other motions could still take it there, so this doesn't show that electrons are captured slowly.", "In HSE06, DD-r²SCAN and HISS the carrier moves to other atoms on the way to the conduction band, and the curves follow it. Its first orbital might still reach the band.", "In HSE06, DD-r²SCAN, HISS and r²SCAN an atom moves by over 0.6 Å, so one straight vibration describes the change only roughly.", "In DD-r²SCAN the carrier changes its orbital on the defect between the minima. The curves keep to one orbital, so barriers beyond that change are less sure.", "In r²SCAN the level lies outside the gap, so one of the two charges would give up its carrier to a band.", "In r²SCAN the carrier moves to other atoms on the way to the conduction band, and the curves follow it. Its first orbital might give a lower barrier."]}, "run_times": ["HSE06 relaxation and search for lower electronic states in our DFT code, 3 runs (160 atoms): 22 to 36 s each on one H100.", "HSE06 in our DFT code: both charges' relaxations, the points of both curves, and the searches for lower electronic states (160 atoms): 274 s on one H100.", "HSE06 relaxation of the perfect supercell, and band edges in the primitive cell, in our DFT code (160 atoms): 16 s on one H200.", "HSE06 electron–phonon couplings with the band edges in our DFT code (160 atoms): 56 s on one H100.", "DD-r²SCAN in our DFT code: both charges' relaxations, the points of both curves, and the searches for lower electronic states (160 atoms): 277 s on one H100.", "DD-r²SCAN relaxation of the perfect supercell, and band edges in the primitive cell, in our DFT code (160 atoms): 17 s on one H200.", "HISS in our DFT code: both charges' relaxations, the points of both curves, and the searches for lower electronic states (160 atoms): 370 s on one H100.", "HISS relaxation of the perfect supercell, and band edges in the primitive cell, in our DFT code (160 atoms): 34 s on one H200.", "r²SCAN in our DFT code: both charges' relaxations, the points of both curves, and the searches for lower electronic states (160 atoms): 686 s on 32 vCPUs (Intel Xeon 6975P-C).", "r²SCAN relaxation of the perfect supercell, and band edges in the primitive cell, in our DFT code (160 atoms): 12 s on one H200."]}